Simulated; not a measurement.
{"formula": "Ti5NbIr6", "space_group": "Immm", "property": "orbital make-up of the electronic states", "method": {"name": "r²SCAN, with Löwdin's projections of the states", "program": "our DFT code", "known_error": "In our tests on 61 crystals, our DFT code and VASP agreed within 0.05 eV on a centre and 1 point on a share nine times in ten, but another choice of orbitals often changes a share by 10 to 60% of itself, and typically moves a centre by 0.1 eV, or by 0.3 for an early metal's d and 0.7 for a metal's p."}, "notes": ["Our DFT code projects the states on free atoms' orbitals, made orthogonal by Löwdin's method, and our own script averages over energy, so counts and shares are approximate.", "A shell's centre is the mean energy of the middle 80% of its filled states, over all its element's atoms, and its marks are the means around their 10% and 90% points. Its count includes its share of the bonds, so a formally empty shell has one too.", "Energies are from the Fermi level, and states are counted down to −12 eV, or −17 for Ti 3d and Nb 4d. A shell may have gaps between its marks, so its centre is a mean and needn't be a level. Weight in a distant band can pull a mark far out, and the centre too.", "Densities of states are of both spins, and are converged to about 5%, except beside narrow peaks and in dips. Those at the Fermi level are averaged over about 0.1 eV, so beside a steep edge they take in its tail.", "The rest of the states lies in shells that aren't named, such as most elements' outer s, or in no orbital, as between the atoms. Most metals' empty p shells aren't projected on, so their neighbours' counts and shares take in part of that weight.", "These states are calculated without spin–orbit coupling, which would split Ir 5d."], "values": {"filled_shells": {"Ti 3d": {"electrons_per_atom": 2.8, "centre_eV": -2.65, "lower_mark_eV": -5.2, "upper_mark_eV": -0.4}, "Nb 4d": {"electrons_per_atom": 4.3, "centre_eV": -2.41, "lower_mark_eV": -5.3, "upper_mark_eV": -0.3}, "Ir 5d": {"electrons_per_atom": 7.9, "centre_eV": -3.42, "lower_mark_eV": -5.2, "upper_mark_eV": -1.5}}, "states_at_the_fermi_level_per_eV_per_atom": 0.49, "mean_states_per_eV_per_atom_in_ranges_from_the_fermi_level": {"−1.5 to 0 eV": 0.7, "−0.3 to 0 eV": 0.75, "0 to 0.3 eV": 0.46, "0 to 1.5 eV": 0.83}, "shares_at_the_fermi_level_percent": {"Ti 3d": 46, "Ir 5d": 22, "Nb 4d": 15, "the rest": 17}, "states_at_the_fermi_level_per_eV_per_atom_of_its_element": {"Ti 3d": 0.54, "Nb 4d": 0.86, "Ir 5d": 0.22}}, "structure": {"cell": {"a": 4.189, "b": 7.019, "c": 12.233}, "sites": [["Ti", "2a", 0, 0, 0], ["Ti", "4i", 0, 0, 0.3552], ["Ti", "4j", 0.5, 0, 0.1847], ["Nb", "2d", 0.5, 0, 0.5], ["Ir", "4h", 0, 0.2851, 0.5], ["Ir", "8l", 0, 0.2278, 0.1681]], "relaxed_in": "r²SCAN", "starting_structure": "a calculated one from the Alexandria database"}, "ground_state": {"method": "r²SCAN", "program": "our DFT code", "energy_above_hull_meV_per_atom": 0, "magnetic_order": "none"}, "notes_on_the_results": {"notes": ["Within 1.5 eV of the Fermi level the density of states, per eV and atom and averaged over about 0.1 eV, is highest (1.80) at +1.35 eV. Within 1.5 eV of the Fermi level it is lowest (0.28) at +0.45 eV."]}, "run_times": {"this_property": ["Our DFT code, r²SCAN single point with density of states (12 atoms, 9×9×9 k-mesh, 17×17×17 k-mesh for the density of states): 82 s on 16 vCPUs (AMD EPYC)."]}}